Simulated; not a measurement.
{"formula": "Ba2ScP2", "space_group": "Ibam", "property": "electric field gradients and quadrupole couplings", "method": {"name": "r²SCAN+rVV10", "program": "dft", "known_error": "In our tests on 74 crystals, 83 quadrupole couplings of various elements lay typically 10% from the measured ones, and within 25% four times in five, though small ones can be far off."}, "notes": ["The gradients are for atoms at rest. Vzz is the tensor's principal value of largest size. A coupling is the size of eQVzz/h, for the isotope's tabulated quadrupole moment Q (Stone, IAEA, INDC(NDS)-0833, 2021)."], "caution": "Some of these results are doubtful; see the notes after them.", "structure": {"cell": {"a": 7.065, "b": 13, "c": 6.546}, "sites": [["Ba", "8j", 0.1632, 0.3524, 0], ["Sc", "4a", 0, 0, 0.25], ["P", "8j", 0.2073, 0.1059, 0]], "relaxed_in": "r²SCAN+rVV10", "starting_structure": "a calculated one from the Alexandria database"}, "values": {"sites": {"Ba": {"Vzz_1e21_V_per_m2": -8.19, "asymmetry": 0.01, "isotope": "137Ba", "quadrupole_coupling_size_MHz": 46.7, "highest_NQR_line_MHz": 23.4}, "Sc": {"Vzz_1e21_V_per_m2": -3.44, "asymmetry": 0.36, "Vzz_axis": "along c", "isotope": "45Sc", "quadrupole_coupling_size_MHz": 18.3, "highest_NQR_line_MHz": 3.87}, "P": {"Vzz_1e21_V_per_m2": 2.35, "asymmetry": 0.68}}}, "ground_state": {"method": "r²SCAN+rVV10", "program": "dft", "energy_above_hull_meV_per_atom": 33, "magnetic_order": "none"}, "notes_on_the_results": {"notes": ["At Ba and P, a coarser mesh of k-points may change the gradient by up to a quarter, or by 0.04 × 10²¹ V/m² where it is small."]}, "run_times": {"this_property": ["r²SCAN+rVV10 single point with electric field gradients, 2 runs (10 atoms): 21 s (720 k-points) and 24 s (1,600 k-points) on 16 vCPUs (AMD EPYC)."]}}